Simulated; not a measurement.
{"material": "amorphous Ga₀.₉Si₀.₁O₁.₅₅ on monolayer MoTe₂", "family": "amorphous insulators on monolayer channels", "design": {"channel": "MoTe2", "host": "Ga", "guest": "Si", "share": 0.1, "nitrogen": 0}, "what": "one periodic stack of amorphous Ga₀.₉Si₀.₁O₁.₅₅ and monolayer MoTe₂, with two interfaces", "formula": "Ga60Mo12H8O108Si7Te24", "method": "A stack is periodic, with one perfect trigonal prismatic sheet of 12 formula units between the two faces of a film of the insulator. The film was melted and quenched alone by the learned potential PET-MAD, with every mass set to 25 u, and four hydrogens on each face, which extra anions balance (two H₂O in an oxide). Restraints kept it within 21 Å, the anions apart, and each hydrogen on an anion near its face. That potential, with D3's dispersion, laid the sheet on the film and set the stack's height. Then r²SCAN+rVV10 relaxed its atoms for up to about eight steps at Γ, and r²SCAN at one other k-point lined up the sheet and the film's middle by the potentials at their atoms. The insulator's edges are medians over 6 cells of the glass alone, which PET-MAD quenched and r²SCAN relaxed. They are from PBE0 with 1/ε∞ of exact exchange, in one snapshot of PET-MAD's zero-point and 300 K vibrations. The sheet is cut from the 2H crystal, as r²SCAN+rVV10 relaxes that. Its edges are the free sheet's in HSE06, each moved as spin–orbit coupling moves r²SCAN's. The code is our DFT code, but for the crystal, the spin–orbit shifts and the glass's ε∞, which are VASP's.", "check_against_measurements": {"summary": "This method failed its check, against 20 barriers for holes by photoemission on MoS₂ and WS₂ of one or more layers. A change of insulator was 1.31 eV off (root mean square), where 0.5 was allowed and predicting no change gives 1.28. The values were 1.0 eV off, and the worst, one each of TiO₂ and ZnO, 2.5 eV. Three changes of channel on silica were 0.95 eV off, against 0.57. Six conduction edges by internal photoemission were from 0.4 eV too low to 1.4 eV too high. These figures are from before hydrogen was tethered to the anions in the melt. The channel's gap, which the barrier for electrons subtracts, is unchecked, as are the density, the permittivity and the bonds.", "properties": {}}, "caveats": ["The barriers rest on the dipoles of the film's faces, which the potential and the assumed amount of hydrogen set, and the standard errors leave that out. The potential feels no long-range field, and nothing keeps a film unpolarised. So a stack's barriers are for the film's middle, between faces whose own can differ by 2 eV. An insulator that is grown on a sheet may meet it quite differently, and its screening of the sheet's gap isn't included.", "A stack has a gap if r²SCAN gives it over 0.3 eV at its one k-point. The others are averaged in, and the mean is unsound if they are the majority.", "By our own rule, a cell is partly crystallised if its cations' strongest Bragg peak is over half a perfect crystal's. Glassy ones have 0.15 to 0.4 of it, and some lie between.", "The hybrid's gaps of these glasses can miss those of real films by about 2 eV either way. Silica's is 9.9 eV against a measured 8.9 (Afanas'ev and Stesmans, 2000).", "The quick quench leaves defects in some films, such as molecules of water, or silicon with under four anions."], "this_stack": {"electron_barrier_ev": -0.011, "hole_barrier_ev": 3.802, "r2scan_gap_at_one_k_point_ev": 1.33}, "mean_of_all_stacks": {"electron_barrier_ev": -0.039, "hole_barrier_ev": 3.83, "percent_with_a_gap": 93.75}, "partly_crystallised": false, "strongest_bragg_peak_of_the_cations": 0.195, "closest_pair_across_without_hydrogen": {"atoms": "Te–O", "angstrom": 3.12}, "hydrogens_on_no_anion": 0, "oxygens_with_two_or_more_hydrogens": 0, "silicons_with_under_four_anions": 0, "quench_ps": 15.0, "structure_from_learned_potential": {"lattice_angstrom": [[12.271, 0.0, 0.0], [-6.135, 10.627, 0.0], [0.0, 0.0, 26.893]], "sites_fractional": [["Mo", 0.1759, 0.6668, 0.0669], ["Te", 0.843, 0.3328, 0.9992], ["Te", 0.8438, 0.3338, 0.1338], ["Mo", 0.3407, 0.9982, 0.0679], ["Te", 0.0096, 0.6668, 1.0], ["Te", 0.0086, 0.6663, 0.1336], ["Mo", 0.1752, 0.1665, 0.0669], ["Te", 0.8426, 0.8341, 0.0002], ["Te", 0.8417, 0.8333, 0.1339], ["Mo", 0.3411, 0.4994, 0.0664], ["Te", 0.0089, 0.1659, 0.9997], ["Te", 0.0095, 0.167, 0.1342], ["Mo", 0.5093, 0.8343, 0.0674], ["Te", 0.1748, 0.4996, 0.9997], ["Te", 0.1749, 0.4996, 0.1331], ["Mo", 0.509, 0.3347, 0.0662], ["Te", 0.1754, 0.9996, 0.0004], ["Te", 0.1744, 0.0001, 0.1339], ["Mo", 0.6758, 0.6672, 0.0665], ["Te", 0.3408, 0.3322, 0.9994], ["Te", 0.3428, 0.3341, 0.133], ["Mo", 0.8428, 0.0006, 0.0672], ["Te", 0.508, 0.6674, 0.0002], ["Te", 0.508, 0.6651, 0.1333], ["Mo", 0.679, 0.1672, 0.067], ["Te", 0.3422, 0.8331, 0.0004], ["Te", 0.342, 0.8328, 0.1346], ["Mo", 0.8427, 0.4992, 0.0666], ["Te", 0.5083, 0.1639, 0.0022], ["Te", 0.5118, 0.1693, 0.1322], ["Mo", 0.0086, 0.8334, 0.067], ["Te", 0.6763, 0.5002, 0.9996], ["Te", 0.6759, 0.5002, 0.133], ["Mo", 0.0087, 0.3325, 0.0665], ["Te", 0.6764, 0.9999, 0.0], ["Te", 0.6771, 0.0007, 0.1345], ["O", 0.204, 0.7591, 0.6731], ["Ga", 0.7012, 0.927, 0.5157], ["Ga", 0.5493, 0.5414, 0.3502], ["Ga", 0.2322, 0.0437, 0.5542], ["O", 0.1595, 0.3197, 0.317], ["O", 0.9687, 0.2003, 0.6106], ["O", 0.959, 0.3585, 0.475], ["Ga", 0.8351, 0.6479, 0.3359], ["O", 0.0946, 0.0009, 0.5153], ["O", 0.2195, 0.1908, 0.2405], ["Ga", 0.7142, 0.4223, 0.7819], ["O", 0.1599, 0.5571, 0.2743], ["Si", 0.5207, 0.889, 0.4336], ["Si", 0.4363, 0.9962, 0.5174], ["Ga", 0.1314, 0.3639, 0.4774], ["O", 0.9202, 0.2466, 0.885], ["Ga", 0.3792, 0.0133, 0.6494], ["Si", 0.0382, 0.3436, 0.8504], ["Ga", 0.5669, 0.3257, 0.6438], ["O", 0.7584, 0.1347, 0.4007], ["Si", 0.9018, 0.855, 0.7064], ["Ga", 0.5125, 0.6431, 0.5652], ["Ga", 0.0302, 0.258, 0.3624], ["Ga", 0.9102, 0.8232, 0.4281], ["O", 0.7104, 0.2957, 0.8224], ["Ga", 0.9605, 0.431, 0.5371], ["Ga", 0.4992, 0.1352, 0.7385], ["O", 0.6101, 0.3486, 0.5763], ["Ga", 0.2331, 0.2539, 0.803], ["O", 0.121, 0.4568, 0.5441], ["O", 0.1506, 0.539, 0.634], ["O", 0.6991, 0.4798, 0.6681], ["O", 0.6915, 0.8576, 0.3481], ["O", 0.9084, 0.544, 0.5333], ["O", 0.5326, 0.2343, 0.8899], ["O", 0.2651, 0.4455, 0.2373], ["Ga", 0.6333, 0.1113, 0.3474], ["Ga", 0.153, 0.7792, 0.4165], ["Ga", 0.8562, 0.5007, 0.6869], ["O", 0.3312, 0.0436, 0.7134], ["O", 0.6415, 0.5219, 0.793], ["Ga", 0.8934, 0.632, 0.5844], ["O", 0.8439, 0.8004, 0.7602], ["Ga", 0.0433, 0.51, 0.4195], ["O", 0.1069, 0.4848, 0.8737], ["O", 0.8667, 0.4952, 0.7532], ["O", 0.9602, 0.6223, 0.6441], ["O", 0.3431, 0.0518, 0.501], ["O", 0.4778, 0.0998, 0.3248], ["Ga", 0.8756, 0.5923, 0.464], ["O", 0.0018, 0.2389, 0.7174], ["Ga", 0.3351, 0.6197, 0.3992], ["Ga", 0.8398, 0.0904, 0.2775], ["O", 0.9169, 0.9979, 0.7021], ["Ga", 0.3531, 0.342, 0.5353], ["O", 0.8257, 0.7661, 0.6619], ["O", 0.3084, 0.2092, 0.5758], ["O", 0.3511, 0.378, 0.7678], ["Si", 0.5839, 0.1764, 0.8462], ["Ga", 0.8484, 0.4068, 0.3516], ["O", 0.0629, 0.2381, 0.4256], ["Ga", 0.6616, 0.246, 0.5488], ["O", 0.376, 0.05, 0.2272], ["O", 0.8213, 0.6642, 0.4024], ["O", 0.0501, 0.8819, 0.6989], ["O", 0.3147, 0.9705, 0.9011], ["O", 0.4203, 0.2822, 0.2951], ["O", 0.1118, 0.106, 0.7706], ["O", 0.0076, 0.8039, 0.5862], ["O", 0.9132, 0.9739, 0.4316], ["O", 0.5688, 0.6749, 0.6302], ["O", 0.8693, 0.4677, 0.4158], ["O", 0.7053, 0.4963, 0.4798], ["Ga", 0.7966, 0.2173, 0.4609], ["Ga", 0.7714, 0.8236, 0.2961], ["Ga", 0.0798, 0.1077, 0.458], ["Ga", 0.5054, 0.6929, 0.6905], ["O", 0.4888, 0.2014, 0.4118], ["O", 0.1676, 0.151, 0.6642], ["O", 0.5145, 0.9921, 0.4697], ["O", 0.3019, 0.9271, 0.4021], ["O", 0.8937, 0.7535, 0.49], ["O", 0.6144, 0.7796, 0.8027], ["O", 0.1603, 0.8089, 0.3051], ["O", 0.591, 0.4269, 0.3767], ["Ga", 0.2958, 0.2887, 0.6371], ["Ga", 0.541, 0.8543, 0.3165], ["O", 0.1789, 0.9268, 0.7999], ["O", 0.6707, 0.0375, 0.2946], ["O", 0.4613, 0.1067, 0.81], ["Si", 0.219, 0.5021, 0.5918], ["O", 0.7388, 0.6183, 0.5819], ["O", 0.9866, 0.3854, 0.358], ["Ga", 0.3279, 0.0816, 0.4314], ["O", 0.5774, 0.6009, 0.7176], ["O", 0.4492, 0.908, 0.6407], ["O", 0.188, 0.4984, 0.4298], ["O", 0.1505, 0.6522, 0.3762], ["O", 0.6915, 0.2849, 0.3364], ["O", 0.3527, 0.6341, 0.578], ["O", 0.2954, 0.1826, 0.8499], ["Ga", 0.3172, 0.1258, 0.2679], ["O", 0.9203, 0.8157, 0.3099], ["Ga", 0.4224, 0.8129, 0.5834], ["O", 0.8092, 0.0617, 0.7922], ["Ga", 0.0992, 0.6391, 0.3112], ["O", 0.2327, 0.0361, 0.3226], ["O", 0.4045, 0.7517, 0.4425], ["O", 0.3469, 0.6574, 0.6938], ["O", 0.4449, 0.3557, 0.6702], ["O", 0.1139, 0.5413, 0.7288], ["O", 0.9152, 0.5606, 0.3148], ["Ga", 0.6246, 0.4961, 0.5384], ["Ga", 0.8024, 0.1845, 0.8349], ["O", 0.5825, 0.6346, 0.5051], ["O", 0.3031, 0.4289, 0.4949], ["Ga", 0.679, 0.6863, 0.7766], ["O", 0.5847, 0.0383, 0.7401], ["Ga", 0.082, 0.8944, 0.3299], ["Si", 0.2046, 0.6284, 0.6846], ["O", 0.4012, 0.8705, 0.2879], ["Ga", 0.0232, 0.1502, 0.6649], ["Ga", 0.2956, 0.0259, 0.8417], ["O", 0.683, 0.2665, 0.4806], ["O", 0.8262, 0.307, 0.5739], ["O", 0.5678, 0.8276, 0.5551], ["Ga", 0.8417, 0.2365, 0.633], ["O", 0.2387, 0.9624, 0.6115], ["O", 0.8503, 0.9464, 0.5469], ["O", 0.1325, 0.2947, 0.8373], ["O", 0.0805, 0.2077, 0.5145], ["Ga", 0.6808, 0.6217, 0.6488], ["O", 0.3885, 0.6894, 0.3375], ["Ga", 0.6016, 0.9877, 0.6757], ["O", 0.819, 0.944, 0.2492], ["O", 0.3427, 0.8592, 0.5396], ["Ga", 0.1741, 0.9982, 0.7427], ["O", 0.6592, 0.9005, 0.4475], ["O", 0.0619, 0.8595, 0.3979], ["Ga", 0.9591, 0.1021, 0.7608], ["O", 0.6194, 0.8598, 0.7059], ["O", 0.5311, 0.9386, 0.3763], ["O", 0.2219, 0.1387, 0.4273], ["Ga", 0.3521, 0.5956, 0.2789], ["Ga", 0.096, 0.8048, 0.6454], ["Ga", 0.9848, 0.3833, 0.7346], ["O", 0.6413, 0.0872, 0.8602], ["O", 0.6919, 0.6442, 0.3104], ["Ga", 0.4984, 0.4217, 0.7398], ["Ga", 0.9335, 0.1257, 0.5485], ["O", 0.95, 0.3279, 0.7999], ["Ga", 0.5231, 0.2677, 0.3449], ["Ga", 0.9472, 0.8697, 0.5398], ["Ga", 0.6495, 0.924, 0.7714], ["O", 0.4586, 0.5632, 0.4023], ["O", 0.7266, 0.0761, 0.6347], ["O", 0.5178, 0.7417, 0.2595], ["O", 0.5328, 0.1648, 0.6623], ["O", 0.5329, 0.0863, 0.5593], ["Ga", 0.4645, 0.5144, 0.4644], ["O", 0.8724, 0.3542, 0.6807], ["Ga", 0.7927, 0.9957, 0.392], ["O", 0.9443, 0.2498, 0.2511], ["O", 0.2471, 0.3919, 0.6066], ["O", 0.7939, 0.1068, 0.5116], ["O", 0.5683, 0.3108, 0.7452], ["O", 0.057, 0.6553, 0.4602], ["Ga", 0.5968, 0.3498, 0.4459], ["Ga", 0.331, 0.9416, 0.3314], ["O", 0.4281, 0.5029, 0.3037], ["Ga", 0.3063, 0.3465, 0.2827], ["Ga", 0.0983, 0.383, 0.2651], ["O", 0.472, 0.3668, 0.4832], ["O", 0.9122, 0.0974, 0.341], ["O", 0.4789, 0.4698, 0.5733], ["H", 0.4154, 0.9186, 0.2577], ["H", 0.4644, 0.0913, 0.2355], ["H", 0.5387, 0.7804, 0.2271], ["H", 0.1304, 0.1445, 0.2476], ["H", 0.377, 0.2422, 0.8634], ["H", 0.383, 0.0396, 0.9183], ["H", 0.1859, 0.5442, 0.8589], ["H", 0.5975, 0.303, 0.9086]]}, "structure_after_r2scan": {"lattice_angstrom": [[12.271, 0.0, 0.0], [-6.135, 10.627, 0.0], [0.0, 0.0, 26.893]], "sites_fractional": [["Mo", 0.1739, 0.6267, 0.0677], ["Te", 0.8246, 0.2934, 0.9966], ["Te", 0.8255, 0.2933, 0.1374], ["Mo", 0.3063, 0.9414, 0.068], ["Te", 0.9915, 0.6268, 0.0069], ["Te", 0.9906, 0.6257, 0.1285], ["Mo", 0.174, 0.1263, 0.0677], ["Te", 0.8246, 0.7934, 0.9979], ["Te", 0.8235, 0.7919, 0.138], ["Mo", 0.3085, 0.4443, 0.0674], ["Te", 0.9905, 0.125, 0.0067], ["Te", 0.9913, 0.1265, 0.1284], ["Mo", 0.491, 0.8102, 0.0678], ["Te", 0.1578, 0.4602, 0.9976], ["Te", 0.1552, 0.4582, 0.1363], ["Mo", 0.4927, 0.3107, 0.0663], ["Te", 0.1565, 0.959, 0.998], ["Te", 0.1561, 0.9593, 0.1376], ["Mo", 0.6742, 0.6265, 0.0675], ["Te", 0.3237, 0.2929, 0.9973], ["Te", 0.3277, 0.2949, 0.1362], ["Mo", 0.8077, 0.9424, 0.0681], ["Te", 0.4912, 0.6274, 0.0068], ["Te", 0.4908, 0.6266, 0.1282], ["Mo", 0.678, 0.1263, 0.0669], ["Te", 0.3241, 0.7926, 0.9977], ["Te", 0.324, 0.7927, 0.1381], ["Mo", 0.8082, 0.4426, 0.0673], ["Te", 0.4917, 0.1237, 0.0081], ["Te", 0.4954, 0.1281, 0.1252], ["Mo", 0.9899, 0.8087, 0.0679], ["Te", 0.6598, 0.461, 0.9973], ["Te", 0.6578, 0.4591, 0.1371], ["Mo", 0.9899, 0.3082, 0.0667], ["Te", 0.6584, 0.9583, 0.9973], ["Te", 0.6584, 0.9602, 0.1378], ["O", 0.2057, 0.7657, 0.6719], ["Ga", 0.7047, 0.9368, 0.5158], ["Ga", 0.5565, 0.5536, 0.3514], ["Ga", 0.2362, 0.0539, 0.5543], ["O", 0.169, 0.3394, 0.3194], ["O", 0.9683, 0.2074, 0.611], ["O", 0.9619, 0.3668, 0.475], ["Ga", 0.8423, 0.6596, 0.3359], ["O", 0.0971, 0.0119, 0.5167], ["O", 0.2172, 0.1988, 0.2459], ["Ga", 0.7149, 0.4298, 0.783], ["O", 0.1639, 0.5681, 0.2734], ["Si", 0.5246, 0.8975, 0.4337], ["Si", 0.4379, 0.0038, 0.5175], ["Ga", 0.1348, 0.3741, 0.4771], ["O", 0.9307, 0.2564, 0.8818], ["Ga", 0.3839, 0.0233, 0.6485], ["Si", 0.0405, 0.3383, 0.8424], ["Ga", 0.5644, 0.3358, 0.6431], ["O", 0.7624, 0.1437, 0.4012], ["Si", 0.9055, 0.863, 0.7079], ["Ga", 0.517, 0.6542, 0.5656], ["Ga", 0.0354, 0.2696, 0.3623], ["Ga", 0.9157, 0.8343, 0.4282], ["O", 0.7106, 0.3047, 0.8238], ["Ga", 0.9626, 0.4398, 0.5365], ["Ga", 0.5042, 0.1441, 0.7388], ["O", 0.6132, 0.3596, 0.5763], ["Ga", 0.2379, 0.2444, 0.8011], ["O", 0.1234, 0.4668, 0.5442], ["O", 0.1547, 0.5437, 0.6348], ["O", 0.6974, 0.4896, 0.6677], ["O", 0.6968, 0.8667, 0.3492], ["O", 0.9133, 0.5544, 0.5327], ["O", 0.5271, 0.2372, 0.8914], ["O", 0.2746, 0.4573, 0.2386], ["Ga", 0.6387, 0.1216, 0.3472], ["Ga", 0.1589, 0.7889, 0.4164], ["Ga", 0.8537, 0.5076, 0.6867], ["O", 0.3369, 0.0456, 0.7135], ["O", 0.6413, 0.5284, 0.7937], ["Ga", 0.8961, 0.6395, 0.5838], ["O", 0.8476, 0.7993, 0.7605], ["Ga", 0.0476, 0.5203, 0.4189], ["O", 0.1555, 0.4691, 0.8622], ["O", 0.8649, 0.5041, 0.7527], ["O", 0.96, 0.6289, 0.6441], ["O", 0.3441, 0.058, 0.5008], ["O", 0.484, 0.11, 0.3267], ["Ga", 0.8798, 0.6028, 0.4632], ["O", 0.0086, 0.2488, 0.7172], ["Ga", 0.3378, 0.6297, 0.398], ["Ga", 0.8478, 0.1008, 0.2776], ["O", 0.9197, 0.0056, 0.7071], ["Ga", 0.3566, 0.3552, 0.5373], ["O", 0.828, 0.7807, 0.6617], ["O", 0.3173, 0.2198, 0.5759], ["O", 0.3551, 0.3831, 0.7729], ["Si", 0.5844, 0.1853, 0.8482], ["Ga", 0.853, 0.4178, 0.3517], ["O", 0.0696, 0.2494, 0.4255], ["Ga", 0.6621, 0.2554, 0.5483], ["O", 0.3554, 0.0387, 0.23], ["O", 0.8279, 0.6751, 0.4026], ["O", 0.0514, 0.8839, 0.699], ["O", 0.3286, 0.9659, 0.8995], ["O", 0.4246, 0.2904, 0.2953], ["O", 0.1275, 0.1041, 0.7642], ["O", 0.0105, 0.8113, 0.5859], ["O", 0.9176, 0.9845, 0.4323], ["O", 0.5727, 0.6863, 0.6308], ["O", 0.8734, 0.4779, 0.4161], ["O", 0.7104, 0.5067, 0.4799], ["Ga", 0.799, 0.2269, 0.4609], ["Ga", 0.7768, 0.8335, 0.2969], ["Ga", 0.0833, 0.1185, 0.4582], ["Ga", 0.5095, 0.7028, 0.6913], ["O", 0.4904, 0.2131, 0.4124], ["O", 0.1586, 0.1497, 0.6575], ["O", 0.5177, 0.9996, 0.4704], ["O", 0.308, 0.9367, 0.4026], ["O", 0.8979, 0.7639, 0.4901], ["O", 0.6235, 0.7917, 0.8022], ["O", 0.1653, 0.8203, 0.3065], ["O", 0.5963, 0.4371, 0.3773], ["Ga", 0.2916, 0.2912, 0.6367], ["Ga", 0.5476, 0.8664, 0.316], ["O", 0.1861, 0.9199, 0.8004], ["O", 0.6788, 0.0474, 0.296], ["O", 0.4647, 0.1165, 0.8101], ["Si", 0.2222, 0.5102, 0.5912], ["O", 0.7433, 0.63, 0.5813], ["O", 0.9899, 0.3953, 0.3599], ["Ga", 0.331, 0.0898, 0.4311], ["O", 0.5768, 0.6079, 0.7187], ["O", 0.4524, 0.9167, 0.6411], ["O", 0.1924, 0.5096, 0.4304], ["O", 0.1559, 0.6622, 0.3758], ["O", 0.6965, 0.2955, 0.3375], ["O", 0.3558, 0.6428, 0.5784], ["O", 0.2868, 0.1738, 0.8524], ["Ga", 0.3185, 0.1344, 0.2685], ["O", 0.9268, 0.8288, 0.3125], ["Ga", 0.426, 0.8218, 0.5837], ["O", 0.8172, 0.0755, 0.792], ["Ga", 0.1055, 0.6506, 0.3101], ["O", 0.2408, 0.0478, 0.3253], ["O", 0.4073, 0.7603, 0.4421], ["O", 0.3505, 0.6666, 0.6944], ["O", 0.439, 0.3588, 0.6717], ["O", 0.117, 0.5501, 0.7288], ["O", 0.9213, 0.5719, 0.3153], ["Ga", 0.6278, 0.507, 0.5377], ["Ga", 0.8028, 0.1931, 0.8354], ["O", 0.5848, 0.6441, 0.5053], ["O", 0.3058, 0.439, 0.4957], ["Ga", 0.6821, 0.6925, 0.7774], ["O", 0.5935, 0.0528, 0.7397], ["Ga", 0.0891, 0.9076, 0.3313], ["Si", 0.208, 0.6365, 0.6845], ["O", 0.4091, 0.8837, 0.2882], ["Ga", 0.016, 0.1503, 0.6659], ["Ga", 0.3002, 0.0217, 0.8428], ["O", 0.685, 0.2757, 0.4804], ["O", 0.8272, 0.3172, 0.5735], ["O", 0.5713, 0.8372, 0.5554], ["Ga", 0.8424, 0.2451, 0.6318], ["O", 0.242, 0.9713, 0.6114], ["O", 0.853, 0.9555, 0.5472], ["O", 0.0903, 0.2473, 0.8181], ["O", 0.0831, 0.2181, 0.5148], ["Ga", 0.6862, 0.6344, 0.6479], ["O", 0.3939, 0.6992, 0.3366], ["Ga", 0.6048, 0.9969, 0.6761], ["O", 0.8256, 0.9537, 0.2504], ["O", 0.3454, 0.867, 0.5403], ["Ga", 0.1793, 0.99, 0.7433], ["O", 0.6626, 0.9089, 0.4481], ["O", 0.0688, 0.8714, 0.3994], ["Ga", 0.9802, 0.1244, 0.7662], ["O", 0.6233, 0.8699, 0.7061], ["O", 0.5363, 0.9479, 0.3767], ["O", 0.2268, 0.1492, 0.4293], ["Ga", 0.3649, 0.607, 0.2779], ["Ga", 0.0979, 0.8121, 0.6446], ["Ga", 0.988, 0.3908, 0.7321], ["O", 0.6442, 0.0978, 0.8618], ["O", 0.6985, 0.6551, 0.3113], ["Ga", 0.4998, 0.43, 0.7408], ["Ga", 0.9362, 0.1348, 0.5486], ["O", 0.9499, 0.344, 0.7978], ["Ga", 0.5273, 0.2768, 0.345], ["Ga", 0.95, 0.8788, 0.5401], ["Ga", 0.6634, 0.9371, 0.7708], ["O", 0.4619, 0.5727, 0.4025], ["O", 0.7268, 0.0848, 0.6338], ["O", 0.5278, 0.7537, 0.2598], ["O", 0.5344, 0.1765, 0.6614], ["O", 0.5335, 0.0959, 0.5595], ["Ga", 0.4653, 0.5242, 0.4647], ["O", 0.8742, 0.3631, 0.6797], ["Ga", 0.7975, 0.0059, 0.3919], ["O", 0.9536, 0.2608, 0.2536], ["O", 0.2517, 0.3991, 0.6035], ["O", 0.7966, 0.1165, 0.5119], ["O", 0.5699, 0.3192, 0.7451], ["O", 0.0611, 0.6649, 0.4597], ["Ga", 0.5991, 0.3621, 0.4455], ["Ga", 0.3371, 0.9525, 0.3315], ["O", 0.4378, 0.5131, 0.3042], ["Ga", 0.3116, 0.3568, 0.2845], ["Ga", 0.1073, 0.3969, 0.2648], ["O", 0.4772, 0.3799, 0.4849], ["O", 0.9186, 0.1078, 0.3419], ["O", 0.4849, 0.4821, 0.5747], ["H", 0.4218, 0.9337, 0.2585], ["H", 0.4317, 0.0907, 0.2109], ["H", 0.5503, 0.7902, 0.2268], ["H", 0.1265, 0.1523, 0.2479], ["H", 0.3632, 0.2331, 0.8699], ["H", 0.389, 0.0344, 0.9199], ["H", 0.2073, 0.5352, 0.8393], ["H", 0.5832, 0.2936, 0.9165]]}, "definitions": "The barrier for holes is the channel's valence edge less the insulator's, and that for electrons is the insulator's conduction edge less the channel's. By our own rule, the glass's valence edge passes over one filled level for every 20 anions, which in oxides usually puts it 0.2 to 0.7 eV under the highest, and with nitrogen can put it further. Its conduction edge passes over up to as many empty levels that are spread over fewer than ten atoms.", "run_times": ["r²SCAN and HSE06 on the channel in our DFT code, 2 runs (3 to 12 atoms): 17 to 235 s each on 16 vCPUs (AMD EPYC, Intel Xeon).", "melt, quench and vibrations of the glass with PET-MAD, 6 runs (125 atoms): 2,671 to 3,158 s each on 4 vCPUs (AMD EPYC).", "r²SCAN relaxation of the glass in our DFT code, 6 runs (125 atoms): 157 to 601 s each on 16 vCPUs (AMD EPYC, Intel Xeon).", "levels of the glass in our DFT code, once with HSE06 and twice with dielectric-dependent PBE0, 6 runs (125 atoms): 372 to 672 s each on 16 vCPUs (AMD EPYC).", "melt and quench of the film with PET-MAD, 16 runs (183 atoms): 2,686 to 5,617 s each on 4 vCPUs (AMD EPYC).", "relaxation of the sheet on the film with PET-MAD and D3, 16 runs (219 atoms): 542 to 863 s each on 4 vCPUs (AMD EPYC).", "r²SCAN+rVV10 relaxation of the stack in our DFT code, 16 runs (219 atoms): 113 to 386 s each on 16 vCPUs (AMD EPYC, Intel Xeon)."]}